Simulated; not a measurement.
{"film": "amorphous In–Ga–Zn oxide (In:Ga:Zn = 1:2:1)", "defect": "an added H₂ molecule", "series": "H₂ molecules in amorphous In–Ga–Zn oxide (In:Ga:Zn = 1:2:1), from site to site", "method": "Plane-wave PAW DFT in our DFT code, at the one k-point (¼, ¼, ¼) and at the film's own fixed lattice. r²SCAN found the structures, with the middle of a smooth cutoff at 330 eV in the searches and then at 540 eV. HSE06, DD-PBE0 and HISS are single points at those structures, at 510 eV. DD-PBE0 has 1/ε∞ = 0.287 of exact exchange, by the film's calculated ε∞, and HISS is a double range-separated hybrid. An even number of electrons was relaxed without spin, and then tested for a lower magnetic state in r²SCAN, but in the hybrids only at saddles with a narrow gap. \"HSE06, relaxed\" is no single point, but has each structure converged again in HSE06. At each charge DFT relaxed starting structures about the site, and for a full shell that stayed there a learned potential proposed more. The lowest form at the site was taken, which needn't be the lowest in the cell. Where hops were searched, it then settled, step by step, into any lower minimum that it reaches with its electrons kept, either over less than 0.2 eV or, if that minimum is no hop away, by a way no higher than its lowest hop. Values are for the settled form unless they say otherwise. Only intact H₂ was searched, and a split pair may lie lower. Its turning is treated as a harmonic vibration, which is crude in a wide void. A formation energy has the Fermi level at the conduction edge, counts O from ½O₂ and H from ½H₂ at rest, and has Kumagai and Oba's correction for a charge's images. A level (q/q′) is the Fermi level at which those charges tie. Levels are counted from the same method's conduction edge in the perfect cell, with its atoms at rest, so a negative one is in the gap and a positive one in the band. That edge is at Γ, from a 2×2×2 mesh. Electrons that spread over more than a quarter of the atoms are the band's, and give no value. Atoms' shares and charges, lengths and harmonic wavenumbers are r²SCAN's. A free energy adds the ideal gas and three modes for each atom that comes or goes, and no other change in the film's vibrations or edges. To see whether the glass itself had relaxed, each full shell's form was undone, with any missing O put back in the best of up to 25 holes. A form one hop away wasn't, and may include such a gain. It's the end of one of the lowest few hops, and others may end lower. In, Ga and Zn count as bonded to O within 2.65, 2.35 and 2.5 Å, and to H within 2.45, 2.2 and 2.25. A bond to O is broken or made if it passes that by 0.15 Å on both sides. Coordinates are in Å from the O, the vacant site, the H or the middle of two H.", "film's_making": "The film is modelled by 8 cubic, periodic and stoichiometric cells of 171 atoms, with no surface and no hydrogen of their own. A learned potential cooled each from a melt, at 10 K/ps from 1,900 to 700 K, at no pressure. r²SCAN relaxed the cells to zero pressure, though a cube keeps a shear stress of about 1 GPa, and aged them: it put a vacancy (neutral, and +2) or a proton at each O, or a hydride beside each metal atom, relaxed, undid that and relaxed again, and kept any form that was over 0.04 eV lower with no O–O or metal–metal bond. A wider search can still find lower ones. A sputtered or ALD film isn't made so, and its structure may differ.", "known_errors": "At 34 sites r²SCAN's search was repeated with twice the effort and another seed. Of their 60 forms, 49 kept their energy within 0.05 eV. Seven came out lower, by up to 0.4 eV (about 30% of r²SCAN's gap), and four higher, by up to 0.75. Forms in five compositions were relaxed again in cells eight times as large, in r²SCAN at the lower cutoff and with no new search. Some bare vacancies then gave their electrons to the band, and fell by 0.4 to 1.5 eV (30% of r²SCAN's gap or more), so the small cell can hold forms that a film wouldn't. They were all three neutral ones whose filled level lay within 0.3 eV of the conduction edge, three of 13 from there to 0.7, and seven of nine at +1 within 0.6, but none of 13 deeper forms. With electrons kept at the defect, 39 levels moved by 0.05 eV (root mean square; 4% of that gap), and 81 formation energies by 0.06, but 20 others, in which more than five atoms move over 0.5 Å, by 0.18 (15%). At the same structures, 16 r²SCAN levels differed in VASP by 0.04 eV, and 40 formation energies by 0.07 (root mean squares; 3 and 5% of the gap). From each method's conduction edge, 29 levels lay on average 0.57 eV higher in r²SCAN than in the RPA with G₀W₀'s edge, and 0.40 higher in HSE06 (19 and 14% of G₀W₀'s gap). DD-PBE0's and HISS's differed from the RPA's by 2 and 5% of it (root mean squares), though their gaps are 17% wider.", "lab_check": "We found no measured energy of H₂ in such a film, so that is unchecked. In crystalline ZnO, r²SCAN's harmonic H–H stretch was 1.4% under the one that measured lines imply.", "cell": {"atoms": "In18 Ga36 Zn18 O99", "side_Å": 13.02, "film's_density_g/cm³": 5.66}, "site": "cell 6, site 122, an O that was chosen beside its cell's widest void", "cell's_gap_eV": {"r²SCAN": 1.63, "HSE06": 2.75, "DD-PBE0": 3.81, "HISS": 3.72, "HSE06, relaxed": 2.82}, "charges": [{"charge": "0", "starting_structures": "33", "hydrogen_is": "H₂", "hydrogen": [{"nearest_O_Å": 2.649, "other_H_Å": 0.748, "Bader_charge_e": 0.0}, {"nearest_O_Å": 2.619, "other_H_Å": 0.748, "Bader_charge_e": -0.01}], "from_the_chosen_site_Å": 2.85, "film's_change": {"furthest_move": "O by 0.10 Å"}, "atoms_within_3.5_Å_xyz": "H 0.21 -0.31 0.01; H -0.21 0.31 -0.01; In -0.27 0.02 -2.70; O 0.50 2.65 0.93; O 2.56 1.29 0.15; O -0.25 2.02 -2.03; O -2.20 -1.53 -1.11; O 1.54 -1.51 1.96; Zn 1.32 2.46 -0.90; O -0.69 -2.81 0.59; Ga -2.29 -1.73 0.73; O -2.35 -0.21 1.80; O 2.05 0.18 -2.44; Ga 1.97 1.92 1.76; O 0.49 -1.98 -2.65; Ga 1.04 -3.03 1.10", "H's_wavenumbers_cm⁻¹": [4319, 434, 427, 335, 257, 246], "formation_energy_eV": {"r²SCAN": 0.01, "HSE06": 0.11, "DD-PBE0": 0.1, "HISS": 0.05, "HSE06, relaxed": 0.11}, "to_add_for_a_free_energy_eV": {"for its H, against 0.05 bar of H₂": {"100 °C": 0.56, "250 °C": 0.75, "400 °C": 0.94}}}], "note_on_the_runs": "A run of rough relaxations has up to four, with the time of all and the steps of the longest.", "run_times": ["rough r²SCAN relaxations of a search, in our DFT code, 11 runs (171 to 173 atoms): 49 to 522 s each on 8 vCPUs (AMD EPYC).", "relaxations with a learned potential, and not DFT (173 atoms): 8 s on one shared H100.", "r²SCAN relaxation and single point, in our DFT code, 2 runs (171 to 173 atoms): 286 to 318 s each on 8 vCPUs (AMD EPYC).", "single points in HSE06, DD-PBE0, HISS, with the search for lower states, in our DFT code, 2 runs (171 to 173 atoms): 40 s each on one H200.", "HSE06 relaxation and single point, in our DFT code, 2 runs (171 to 173 atoms): 26 to 33 s each on one H200.", "r²SCAN force constants by finite differences, in our DFT code (173 atoms): 459 s on 8 vCPUs (AMD EPYC).", "the molecule H₂ in each method, in our DFT code (2 atoms): 43 s on one H200.", "single points in r²SCAN, HSE06, DD-PBE0, HISS, with the search for lower states, in our DFT code (171 atoms): 139 s on one H200.", "single points in HSE06, with the search for lower states, in our DFT code (171 atoms): 38 s on one H200."]}